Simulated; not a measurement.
{"material": "P6₃/mmc Ta₂AlC(0001) on P4/mmm MnIr(101)", "family": "joints between two conductors", "design": {"substrate": "MnIr", "film": "Ta2AlC", "fit": 1}, "method": "One abrupt interface between two stoichiometric slabs in vacuum, at 0 K, with the film strained to the substrate. Indices are on the axes of each space group's standard setting. Each crystal was relaxed beforehand in r²SCAN+rVV10 in VASP. The learned potential PET-MAD ranked its faces and endings, and with D3 chose the arrangement, and but for magnetic metals and some other magnets set the film's thinning and inner displacements and each slab's far face, which DFT holds as they are. r²SCAN+rVV10 in our DFT code (PAW, 480 eV, dipole correction) relaxed up to 6 Å on each side of the interface, and the same atoms of each slab alone, for up to three pairs of endings. The values are those of the pair with the highest work of separation less the cost of its two cuts, which is the potential's less what the bare slabs gain in DFT.", "check_against_measurements": {"summary": "The works were compared with published values for 30 pairs. The 6 pairs of solid elements, whose values rest on estimated surface energies, were 0.27 J/m² off (root mean square), but the 24 of a metal on a carbide, nitride or boride, mostly measured as liquid drops and then raised by 28% (the median by which the solid metals' calculated surface energies exceed their liquids' measured surface tensions), were 1.3 J/m² too high on average, and their differences hardly beat predicting none (1.15 against 1.26 J/m²). The work functions of 41 faces, nearly all of elements, were 0.31 eV off, and 0.11 eV too low on average. Works between other compounds, and the distance, are unchecked. About a fifth of the library was added after this comparison: most of its magnets, ordered alloys and semimetals, every crystal of over 24 atoms, and those with Pr, Nd or a noble gas.", "properties": {"work of separation": {"bar": "missed, with an error in a change of 1.18 J/m², against a bar of 0.45 and 1.44 for predicting no change", "least_change_taken_as_resolved": "1.45 J/m²"}, "contact potential": {"bar": "missed, with an error in a change of 0.41 eV, against a bar of 0.30 and 0.82 for predicting no change", "least_change_taken_as_resolved": "0.45 eV"}}}, "warnings": ["r²SCAN often makes a magnetic metal's moments too large, as it may MnIr's.", "Nothing tests how far the two crystals would react in time, or whether this interface could be grown. Other faces, endings or oxygen contents can give very different values."], "substrate": {"formula": "MnIr", "space_group": "P4/mmm", "lattice_lengths_A": [2.728, 2.728, 3.598], "face": "(101)", "cells_in_the_ending": 1, "outer_planes_before_relaxing": "Mn₂Ir₂, Mn₂Ir₂ at 2.2 Å", "on_the_relaxed_bare_face": "each element's outermost atom lies at a depth of 0.0 Å for Mn and 0.1 Å for Ir", "bare_work_function_eV": 4.99}, "film": {"formula": "Ta2AlC", "space_group": "P6_3/mmc", "lattice_lengths_A": [3.068, 3.068, 13.912], "face": "(0001)", "cells_in_the_ending": 1, "outer_planes_before_relaxing": "Ta, C at 1.3 Å, Ta at 2.5 Å", "on_the_relaxed_bare_face": "each element's outermost atom lies at a depth of 0.0 Å for Ta, 1.2 Å for C and 4.7 Å for Al", "note": "The lattice lengths are the unstrained crystal's, and the bare levels the strained film's.", "bare_work_function_eV": 5.11}, "fit": "3 cells of Ta₂AlC(0001) on 1 of MnIr(101), with [01-10] along [1-1-1], in 24.6 Å² and 48 atoms; the film is strained by +2.7% and −1.9% in the plane and +0.1% along its normal", "values": {"work_of_separation_J_per_m2": 5.68, "shortest_distance_across_A": 2.52, "contact_potential_eV": 0.12}, "standard_errors": {}, "definitions": {"work_of_separation_J_per_m2": "The energy to part the interface into two relaxed slabs, with the film still strained.", "shortest_distance_across_A": "The shortest distance between an atom of the substrate and one of the film.", "contact_potential_eV": "The film's work function less the substrate's, on the bare faces that join."}, "search": ["the learned potential PET-MAD, with D3's dispersion, relaxed 32 placings of 2 pairs of endings, and has a work of separation of 5.99 J/m² for this one", "MnIr ends, before relaxing and in one cell of its face, in Mn₂Ir₂, Mn₂Ir₂ at 2.2 Å", "Ta₂AlC ends, before relaxing and in one cell of its face, in Ta, C at 1.3 Å, Ta at 2.5 Å", "MnIr's (101) is (111) on the fcc-like axes that are often used for it", "the potential has no spin, and was given V in place of Mn", "in the search, magnetic MnIr kept its bulk's structure throughout"], "other_endings": [], "bonding": "shortest distance across 2.52 Å (Ta–Ir, the film's atom first); contacts within 1.17 times their covalent radii and 0.7 Å of both atoms' shortest: Ta–Ir 20.3 per nm² at 2.52–3.15 Å, Ta–Mn 16.2 per nm² at 2.62–3.09 Å", "magnetism": ["bulk MnIr is antiferromagnetic, with 3.4 µB on Mn, which came lowest from 6 collinear starts in VASP's r²SCAN before it was relaxed, by 252 meV for each magnetic atom; longer and non-collinear orders weren't tried, and the real crystal's may differ", "in our DFT code's spheres, which differ from VASP's, its magnetic atoms nearest the interface have 3.3 µB on Mn, against 3.8 µB on Mn at the bare face; inside the slab they have 3.3 to 3.4 µB on Mn", "MnIr's cells are counted as magnetic ones, and its slab's moments needn't cancel", "with spins started as in the bulk, the joined cell has −0.4 µB, and its parts 0.0"], "moments_of_the_structures_atoms_bohr_magnetons": [3.81, -0.0, -3.81, -0.0, 3.43, 0.0, -3.44, -0.0, 3.35, 0.0, -3.34, -0.0, 3.38, -0.02, -3.39, -0.0, 3.39, 0.0, -3.49, -0.04, 3.27, -0.03, -3.31, 0.01, 0.09, -0.02, -0.0, -0.0, 0.0, -0.0, -0.0, -0.02, -0.07, -0.0, -0.0, -0.0, 0.0, -0.0, -0.01, -0.01, -0.07, -0.0, -0.0, -0.0, -0.0, 0.0, 0.0, 0.07], "structure": {"cell_A": [[5.276, 0.0, 0.0], [2.454, 4.67, 0.0], [0.0, 0.0, 38.4]], "symbols": "Mn Ir Mn Ir Mn Ir Mn Ir Mn Ir Mn Ir Mn Ir Mn Ir Mn Ir Mn Ir Mn Ir Mn Ir Al Ta C Ta Al Ta C Ta Al Ta C Ta Al Ta C Ta Al Ta C Ta Al Ta C Ta", "substrate_atoms": 24, "positions_from_the_learned_potential_A": [[4.54, 2.74, 6.73], [3.31, 0.41, 6.73], [0.68, 0.41, 6.73], [1.9, 2.74, 6.73], [2.09, 1.26, 8.91], [3.31, 3.6, 8.91], [5.95, 3.6, 8.91], [4.72, 1.26, 8.91], [7.36, 4.45, 11.08], [6.14, 2.11, 11.08], [3.5, 2.11, 11.08], [4.72, 4.45, 11.08], [4.91, 2.97, 13.26], [3.68, 0.63, 13.26], [1.04, 0.63, 13.26], [2.27, 2.97, 13.26], [2.45, 1.48, 15.43], [3.68, 3.82, 15.43], [6.32, 3.82, 15.43], [5.09, 1.48, 15.43], [0.0, 0.0, 17.6], [1.23, 2.34, 17.6], [3.86, 2.34, 17.6], [2.64, 0.0, 17.6], [1.51, 0.42, 31.67], [5.84, 1.98, 29.45], [2.33, 1.97, 28.2], [1.52, 0.4, 26.94], [5.87, 1.94, 24.72], [1.53, 0.41, 22.51], [2.32, 1.97, 21.22], [5.79, 1.96, 20.0], [6.66, 3.54, 31.67], [3.27, 0.42, 29.45], [5.03, 0.41, 28.2], [6.67, 3.52, 26.94], [3.29, 0.39, 24.72], [6.67, 3.51, 22.5], [5.04, 0.4, 21.29], [3.32, 0.47, 20.01], [4.09, 1.98, 31.67], [3.14, 3.53, 29.45], [4.91, 3.52, 28.2], [4.1, 1.96, 26.94], [3.17, 3.5, 24.72], [4.09, 1.99, 22.5], [4.92, 3.55, 21.22], [3.15, 3.54, 19.99]], "relaxed_positions_A": [[4.54, 2.74, 6.73], [3.31, 0.41, 6.73], [0.68, 0.41, 6.73], [1.9, 2.74, 6.73], [2.09, 1.26, 8.91], [3.31, 3.6, 8.91], [5.95, 3.6, 8.91], [4.72, 1.26, 8.91], [7.36, 4.45, 11.08], [6.14, 2.11, 11.08], [3.5, 2.11, 11.08], [4.72, 4.45, 11.08], [4.92, 2.98, 13.24], [3.7, 0.65, 13.24], [1.06, 0.62, 13.25], [2.27, 2.97, 13.25], [2.47, 1.47, 15.45], [3.68, 3.8, 15.42], [6.3, 3.87, 15.43], [5.15, 1.5, 15.41], [-0.01, 0.03, 17.57], [1.31, 2.43, 17.66], [3.92, 2.21, 17.53], [2.49, -0.03, 17.72], [1.94, -0.13, 31.64], [6.28, 1.42, 29.42], [2.77, 1.41, 28.17], [1.95, -0.15, 26.91], [6.3, 1.39, 24.68], [1.96, -0.13, 22.46], [2.76, 1.44, 21.18], [6.26, 1.4, 19.93], [7.1, 2.98, 31.64], [3.7, -0.13, 29.42], [5.46, -0.14, 28.17], [7.1, 2.96, 26.91], [3.72, -0.17, 24.68], [7.09, 2.96, 22.46], [5.45, -0.12, 21.26], [3.72, -0.12, 19.94], [4.52, 1.43, 31.64], [3.58, 2.98, 29.42], [5.34, 2.97, 28.17], [4.53, 1.41, 26.91], [3.6, 2.95, 24.68], [4.52, 1.42, 22.46], [5.32, 2.99, 21.18], [3.52, 3.08, 19.97]], "largest_force_eV_per_A": 0.05}, "run_times": ["structure search with the learned potential PET-MAD and D3 (48 atoms): 127 s on 16 vCPUs (AMD EPYC).", "r²SCAN+rVV10 relaxation of a slab in our DFT code, 3 runs (24 to 48 atoms): 27 to 1,254 s each on 16 vCPUs (AMD EPYC).", "r²SCAN+rVV10 single point of a slab in our DFT code, 3 runs (24 to 48 atoms): 17 to 733 s each on 16 vCPUs (AMD EPYC, Intel Xeon)."]}